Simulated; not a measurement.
{"formula": "MnNi4Si", "space_group": "C2/m", "property": "magnetic ground state among collinear orders", "method": {"name": "r²SCAN", "program": "dft", "known_error": "On metals of V to Ni other than oxides and halides in our tests, it told rightly whether a magnet has a net moment or is an antiferromagnet in 82 of 96, made strong magnets' net moments 14% too large on average, and gave moments to 13 of 22 that have no magnetic order. Its competing phases and elements may have used any of our builds. Put on one zero, their energies agreed within 0.13 meV per atom in nine of ten, but about one magnetic run in fifty ended in another state."}, "notes": ["The moments are spins alone, and a site's is that within a sphere whose radius is about 0.4 of its atom's shortest bond.", "A label such as Ni1 counts that element's sites, in the structure's order.", "Plain r²SCAN's moments in the antiferromagnetic metals that we tested were about right where the measured ones are large, but 1 to 2 μB too high where those are about 2 μB or less. Plain r²SCAN also gives moments, small or large, to many metals that have no magnetic order."], "caution": "Some of these results are doubtful; see the notes after them.", "structure": {"cell": {"a": 7.931, "b": 3.393, "c": 5.121, "beta": 107.97}, "sites": [["Mn", "2a", 0, 0, 0], ["Ni", "4i", 0.3361, 0, 0.6602], ["Ni", "4i", 0.3358, 0, 0.173], ["Si", "2c", 0, 0, 0.5]], "relaxed_in": "r²SCAN", "starting_structure": "a calculated one from the Alexandria database"}, "values": {"magnetic_order": "antiferromagnetic", "kind_of_order_is_decided_in_this_method": true, "net_moment_μB_per_formula_unit": 0.0, "site_moments_μB": {"Mn": [3.36, -3.36], "Ni1": [0.36, -0.36], "Ni2": [0.25, -0.25], "Si": [0.04, -0.04]}, "list_of_orders": [{"order": "the ground state's order (spins opposed in none of the Mn–Mn pairs at 3.38 Å, all at 4.34 Å and none at 5.11 Å)", "energy_meV_per_magnetic_atom": -62}, {"order": "parallel spins", "energy_meV_per_magnetic_atom": 0}, {"order": "spins opposed in none of the Mn–Mn pairs at 3.38 Å, all at 4.34 Å and all at 5.11 Å", "energy_meV_per_magnetic_atom": 10.3}, {"order": "spins opposed in half of the Mn–Mn pairs at 3.38 Å, 3/4 at 4.34 Å and all at 5.11 Å", "energy_meV_per_magnetic_atom": 65}, {"order": "spins opposed in all of the Mn–Mn pairs at 3.38 Å, half at 4.34 Å and all at 5.11 Å", "energy_meV_per_magnetic_atom": 140}]}, "ground_state": {"method": "r²SCAN", "program": "dft", "energy_above_hull_meV_per_atom": 82}, "notes_on_the_results": {"notes": ["By their coarse meshes of k-points, the list's energies can be several meV off.", "Spins are parallel out to 3.39 Å, and opposed in all of the Mn–Mn pairs at 4.31 Å and in none at 5.12 Å. The spins form alternating (100) layers, 3.8 Å apart.", "This is the lowest state found from nine collinear starts. The list's distances and energies, per Mn, are from rougher runs with fewer k-points, on the structure relaxed from parallel spins. With the two compared states relaxed and with the full k-points, this state lies 68 meV per Mn below parallel spins. The list leaves out further states, from +78 up."]}}